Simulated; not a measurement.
{"formula": "CsP3O8", "space_group": "P-3", "property": "spin–orbit splittings at the band edges", "method": {"name": "r²SCAN with spin–orbit coupling", "program": "dft", "known_error": "In our tests on 11 semiconductors with no atom heavier than tellurium, r²SCAN's split-off energies were typically 5% under the measured ones (in Carrier and Wei, arXiv:cond-mat/0403409), while its gaps are usually too narrow, and its spin splittings have had only one test against measurement (Sakano et al., arXiv:1205.3005)."}, "notes": ["The bands, and so the gap, were made self-consistent with spin–orbit coupling, with no atom moved.", "The crystal has an inversion, which with time reversal keeps every level twofold, so no band's spins are split.", "The remaining notes are on the crystal's structure and ground state.", "The gap in r²SCAN is typically 20 to 30% too narrow, by our tests."], "values": {"r²SCAN_gap_without_the_coupling_eV": 5.99, "r²SCAN_gap_with_the_coupling_eV": 5.97, "valence_top_at": "A", "conduction_bottom_at": "Γ", "valence_spin_splitting_meV": 0, "valence_spin_splitting_coefficient_α_eV_Å": 0, "conduction_spin_splitting_meV": 0, "conduction_spin_splitting_coefficient_α_eV_Å": 0}, "structure": {"cell": {"a": 4.552, "c": 9.261}, "sites": [["Cs", "1a", 0, 0, 0], ["P", "1b", 0, 0, 0.5], ["P", "2d", "1/3", "2/3", 0.3324], ["O", "2d", "1/3", "2/3", 0.1728], ["O", "6g", 0.0472, 0.3218, 0.3929]], "relaxed_in": "r²SCAN", "starting_structure": "a calculated one from the Open Quantum Materials Database"}, "ground_state": {"method": "r²SCAN", "program": "dft", "energy_above_hull_meV_per_atom": 10, "magnetic_order": "none"}, "notes_on_the_results": {"notes": ["Without the coupling, neither edge is a threefold level that lies clear of the other bands, so no split-off energy is given."]}, "run_times": {"this_property": ["r²SCAN+SOC single point with band energies (12 atoms, 75 k-points, with a search for the band edges over many further k-points): 9 s on 16 vCPUs (Intel Xeon)."]}}